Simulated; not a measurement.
{"formula": "La5Bi3", "space_group": "P6_3/mcm", "property": "surface energy and work function", "of": {"face": "(1 0 -1 1)", "terminations": ["2 La, with Bi at 0.70 Å beneath it as cut", "Bi, with La at 0.17 Å beneath it as cut"]}, "method": {"name": "r²SCAN+rVV10 on a slab", "program": "dft", "known_error": "In our r²SCAN tests on four faces of Fe and Ni, work functions were 0.25 to 1.0 eV too low, and Fe's mean surface energy matched measurement; other magnets' are untested."}, "notes": ["Those differ slightly, which adds to the error of any difference between the runs, and can by itself fail a check.", "The slab was started in the crystal's magnetic order, and no other was tried at the face.", "The surface stress is rough: in our test on one face of a metal, it went from 0.8 to 1.9 N/m with the mesh and the thickness.", "The cut breaks 17.3 La–La (3.35 to 4.23 Å) and 16.3 La–Bi (3.28 to 3.59 Å) bonds per nm², for the two new faces together.", "The slab's two sides differ, so its energy and stress are their means, and any pair of numbers is in the order of the terminations.", "The slab is bare and stoichiometric. A learned potential (PET-OMat) chose its cut and starting positions, from which r²SCAN+rVV10 relaxed it, with its middle held. A reconstruction may have been missed, and no other thickness was tried.", "The values leave out spin–orbit coupling."], "caution": "Some of these results are doubtful; see the notes after them.", "values": {"mean_surface_energy_J_per_m2": 0.99, "work_function_eV": [2.8, 3.04], "mean_tensile_surface_stress_averaged_over_directions_N_per_m": 0.9, "outer_atoms_move_out_from_slab_middle_A": [{"La": {"least": -0.46, "greatest": -0.27}}, {"Bi": -0.12}]}, "structure": {"cell": {"a": 9.688, "c": 6.7}, "sites": [["La", "4d", "1/3", "2/3", 0], ["La", "6g", 0.2522, 0, 0.25], ["Bi", "6g", 0.6156, 0, 0.25]], "relaxed_in": "r²SCAN+rVV10", "starting_structure": "a calculated one from the Materials Project", "slab": {"atoms": 32, "thickness_A": 10.5, "surface_cell": {"a": 9.69, "b": 11.78, "gamma": 65.7}}}, "ground_state": {"method": "r²SCAN+rVV10", "program": "dft", "energy_above_hull_meV_per_atom": 12, "magnetic_order": "ferromagnetic", "kind_of_order_is_decided_in_this_method": false}, "notes_on_the_results": {"notes": ["The final run, on a finer mesh than the relaxation's, leaves forces of up to 0.16 eV/Å, so the moves are rough.", "Another cut of this face gives 0.96 J/m².", "The remaining notes are on the crystal's structure and ground state.", "Learned potentials relaxed some other structures of this formula and put them higher, and DFT didn't calculate them, so one may still be lower.", "The magnetic order is undecided, since the lowest states are too close to rank with confidence. DFT often gives a metal weak moments that the real one lacks, so this one's may not be real."]}, "run_times": {"this_property": ["The learned potential PET-OMat, first guess at the structure, which DFT may not use (16 atoms): 13 s on 4 vCPUs (AMD EPYC).", "The learned potential PET-OMat, screening and relaxations of candidate slabs, 3 runs (at most 96 atoms): from 32 s (1 face) to 3.4 min (11 faces) on 16 vCPUs (AMD EPYC), summing to 4.7 min.", "r²SCAN+rVV10 relaxation in a fixed cell, 4 runs (32 atoms, spin-polarised, cell with vacuum): from 1.7 min to 9.2 min (both of those: 16 k-points, 5 steps) on 16 vCPUs (AMD EPYC), summing to 20 min.", "r²SCAN+rVV10 single point, 6 runs (spin-polarised): from 80 s (16 atoms, 360 k-points) to 7.8 min (32 atoms, 54 k-points, cell with vacuum) on 16 vCPUs (AMD EPYC), summing to 23 min.", "r²SCAN+rVV10 single point (16 atoms, 432 k-points, spin-polarised): 7 s on one H100 GPU.", "r²SCAN+rVV10 relaxation in a fixed cell (32 atoms, 16 k-points, spin-polarised, cell with vacuum, 4 steps): 13 min on 16 vCPUs (AMD EPYC).", "r²SCAN+rVV10 single point (32 atoms, 30 k-points, spin-polarised, cell with vacuum): 41 min on 16 vCPUs (AMD EPYC).", "Together these used 27 vCPU-hours and 7 s of an H100.", "These runs were for 5 cuts of its faces together."]}}